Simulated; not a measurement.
{"material": "amorphous Ti₆₆La₃₄ oxide", "family": "amorphous high-κ oxides", "design": {"base": "Ti", "second": "La", "second_percent": 34, "third": null, "third_percent": 0, "fourth": null, "fourth_percent": 0, "nitrogen": 0}, "nominal_atomic_percent": {"La": 12.01, "O": 64.66, "Ti": 23.32}, "method": "One cell of this glass, which learned potentials quenched from the melt and DFT then relaxed. One cell's values scatter about the glass's. Springs kept the hot anions from pairing. So fast a quench leaves more disorder than a real glass has, and the composition may really crystallise or unmix. VASP then calculated the cells in r²SCAN+rVV10 at one k-point, without spin. A learned potential proposes how the ions follow a strain or a field, and directions in which it slides are pinned. That can leave one cell's modulus a fifth too high. The moduli are Voigt's averages, an upper bound. Neighbours are counted within 1.32 times the cation's usual distance to its three nearest anions, and their means are over the cations. The mean bond length averages each kind of bond's median. The formation energy is from the elements' crystals and molecules, with no correction. The electrons' responses are plain r²SCAN's. The spectrum is of independent electrons on a finer mesh, with the empty bands raised by HSE06's shift. Tauc's line is fitted where α is 30,000 to 200,000 per cm, and no gap is given where it ends well below the cells' lowest transitions. The index is at 633 nm, from ε∞ in a finite field, with that spectrum's dispersion.", "check_against_measurements": {"summary": "Against measurements on dense films and bulk glasses of oxides and oxynitrides, this method's mean error, and its root-mean-square error in a change, were: density 1% low and 5% (45 cases); Young's modulus 18% low and 21% (29 cases); index 1% high and 3% (34 cases); dielectric constant κ 3% low and 37% (76 cases); Tauc gap 13% low and 23% (31 cases, and 1 with no value). Over amorphous materials of all sorts, they were 1% high and 2% for 50 bond lengths, and 1% high and 13% for 53 coordination numbers. No formation energy or thermal conductivity was compared.", "properties": {"density": {"bar": "met", "least_change_taken_as_resolved": "12%"}, "Young's modulus": {"bar": "missed, with an error in a change of 21% (23% among films), against a bar of 11% and 64% for predicting no change", "least_change_taken_as_resolved": "26%"}, "refractive index": {"bar": "missed, with an error in a change of 4.1% among films, against a bar of 3.5% and 19% for predicting no change", "least_change_taken_as_resolved": "7%"}, "dielectric constant κ": {"bar": "missed, with an error in a change of 37% (45% among films), against a bar of 15% and 90% for predicting no change", "least_change_taken_as_resolved": "57%"}, "Tauc gap": {"bar": "missed, with an error in a change of 23%, against a bar of 9% and 39% for predicting no change", "least_change_taken_as_resolved": "26%"}, "mean bond length": {"bar": "missed, with an error in a change of 2.7% among films, against a bar of 2% and 22% for predicting no change", "least_change_taken_as_resolved": "4%"}, "mean coordination number": {"bar": "missed, with an error in a change of 13% (15% among films), against a bar of 10% and 69% for predicting no change", "least_change_taken_as_resolved": "17%"}}}, "known_limit": "In the comparison with measurements, five of nine films with much La or Zr had a calculated κ of 1.6 to 1.8 times the measured one, though two of LaLuO₃ had a third too little. So a rise in κ that comes from adding either may not be real.", "atoms_in_the_cell": {"La": 12, "O": 64, "Ti": 23}, "density_g_per_cm3": 4.872, "youngs_modulus_gpa": 87.895, "mean_coordination": 6.229, "mean_bond_length_angstrom": 2.184, "formation_energy_ev_per_atom": -3.524, "bulk_modulus_gpa": 92.939, "shear_modulus_gpa": 32.738, "failures": [], "structure_from_the_learned_potential": {"cubic_cell_side_angstrom": 10.897, "positions_angstrom": {"La": [[10.127, 8.04, 3.307], [4.23, 4.462, 6.08], [2.833, 8.217, 6.102], [1.865, 5.103, 2.986], [3.601, 4.978, 10.331], [5.035, 0.082, 1.267], [10.387, 10.683, 8.516], [4.159, 0.932, 5.097], [7.65, 2.299, 5.972], [0.998, 1.351, 1.646], [8.945, 4.1, 2.737], [6.231, 0.115, 8.424]], "O": [[10.049, 9.395, 5.376], [3.436, 7.573, 10.856], [6.505, 8.532, 8.655], [4.06, 9.408, 4.125], [8.253, 0.015, 6.928], [0.775, 3.794, 6.34], [5.328, 6.465, 9.292], [8.16, 4.204, 10.568], [4.028, 4.696, 1.821], [4.08, 1.863, 2.469], [5.756, 4.011, 10.044], [5.653, 1.615, 6.886], [8.764, 8.795, 1.492], [1.703, 0.776, 4.149], [1.385, 6.764, 7.505], [2.791, 3.986, 8.331], [8.0, 9.419, 4.106], [1.845, 3.66, 0.685], [5.584, 1.407, 10.416], [2.769, 10.291, 1.691], [6.034, 7.807, 3.014], [6.084, 6.101, 1.007], [5.23, 5.209, 3.936], [2.431, 5.894, 5.311], [10.757, 2.178, 8.558], [10.726, 5.385, 1.684], [10.38, 7.797, 9.725], [0.29, 3.09, 3.407], [9.175, 8.61, 7.68], [6.025, 8.806, 0.561], [2.786, 3.363, 4.331], [2.521, 1.957, 6.48], [3.922, 10.194, 7.172], [5.563, 2.794, 4.565], [10.889, 6.02, 4.412], [8.434, 9.9, 9.875], [7.624, 7.238, 6.134], [10.689, 0.091, 10.868], [1.706, 9.232, 9.431], [10.016, 5.973, 7.077], [8.407, 1.854, 3.818], [10.695, 1.253, 5.776], [1.388, 6.15, 10.237], [3.332, 7.155, 2.82], [8.412, 4.462, 5.047], [9.934, 10.826, 2.532], [7.842, 6.288, 8.557], [6.265, 9.419, 5.984], [4.313, 9.93, 9.753], [1.351, 10.143, 6.932], [8.036, 1.831, 9.544], [8.369, 6.467, 2.708], [6.566, 3.098, 1.769], [2.278, 1.187, 9.045], [4.579, 6.916, 6.668], [8.575, 3.747, 7.623], [8.053, 7.001, 10.797], [6.145, 0.053, 3.494], [6.385, 5.097, 6.897], [10.195, 2.898, 0.664], [10.487, 4.701, 9.38], [1.401, 8.995, 4.185], [1.134, 8.156, 1.602], [7.699, 0.536, 1.324]], "Ti": [[0.713, 5.599, 6.01], [7.403, 7.468, 1.612], [2.846, 10.448, 8.6], [8.288, 9.249, 6.127], [0.565, 10.608, 5.328], [9.285, 3.158, 9.148], [5.048, 3.306, 2.868], [6.191, 6.939, 7.406], [1.694, 2.648, 7.902], [0.048, 6.406, 8.713], [6.978, 5.562, 10.126], [5.063, 8.241, 10.108], [6.79, 2.698, 10.803], [8.288, 5.418, 6.534], [2.602, 8.908, 2.809], [8.399, 8.11, 9.255], [1.607, 7.923, 10.748], [0.242, 4.385, 0.264], [9.123, 10.411, 0.672], [6.022, 9.249, 4.218], [4.932, 6.255, 2.566], [1.184, 2.497, 4.887], [8.164, 0.271, 3.136]]}}, "structure_relaxed_by_dft": {"cubic_cell_side_angstrom": 10.892, "positions_angstrom": {"La": [[10.137, 8.047, 3.273], [4.2, 4.432, 6.098], [2.84, 8.196, 6.067], [1.878, 5.101, 2.998], [3.609, 4.973, 10.33], [5.021, 0.095, 1.252], [10.4, 10.681, 8.509], [4.163, 0.923, 5.072], [7.619, 2.316, 5.965], [1.026, 1.357, 1.637], [8.968, 4.104, 2.758], [6.229, 0.104, 8.411]], "O": [[10.039, 9.403, 5.347], [3.438, 7.561, 10.853], [6.501, 8.528, 8.663], [4.063, 9.404, 4.104], [8.244, 0.037, 6.898], [0.777, 3.799, 6.329], [5.337, 6.456, 9.311], [8.165, 4.204, 10.561], [4.031, 4.692, 1.808], [4.063, 1.867, 2.45], [5.765, 4.01, 10.049], [5.64, 1.602, 6.872], [8.724, 8.816, 1.499], [1.704, 0.775, 4.148], [1.384, 6.782, 7.484], [2.777, 3.983, 8.342], [7.989, 9.421, 4.095], [1.846, 3.641, 0.693], [5.583, 1.414, 10.395], [2.757, 10.303, 1.678], [6.04, 7.776, 3.044], [6.097, 6.09, 1.024], [5.195, 5.198, 3.949], [2.427, 5.882, 5.303], [10.744, 2.176, 8.542], [10.744, 5.386, 1.689], [10.359, 7.772, 9.716], [0.292, 3.088, 3.419], [9.177, 8.639, 7.667], [5.99, 8.811, 0.611], [2.786, 3.355, 4.324], [2.55, 1.981, 6.481], [3.924, 10.17, 7.162], [5.563, 2.788, 4.55], [10.879, 6.044, 4.412], [8.44, 9.89, 9.876], [7.613, 7.237, 6.151], [10.7, 0.09, 10.862], [1.701, 9.215, 9.42], [10.01, 5.966, 7.09], [8.4, 1.852, 3.819], [10.726, 1.256, 5.807], [1.395, 6.14, 10.229], [3.329, 7.153, 2.823], [8.406, 4.478, 5.05], [9.928, 10.829, 2.52], [7.836, 6.285, 8.565], [6.26, 9.415, 5.982], [4.314, 9.916, 9.752], [1.356, 10.106, 6.916], [8.037, 1.825, 9.531], [8.381, 6.466, 2.695], [6.566, 3.111, 1.775], [2.243, 1.164, 9.024], [4.544, 6.892, 6.731], [8.567, 3.753, 7.618], [8.026, 7.029, 10.79], [6.14, 0.054, 3.468], [6.375, 5.089, 6.901], [10.181, 2.898, 0.68], [10.49, 4.685, 9.378], [1.404, 8.994, 4.176], [1.141, 8.143, 1.603], [7.699, 0.571, 1.307]], "Ti": [[0.703, 5.608, 6.008], [7.395, 7.475, 1.626], [2.842, 10.426, 8.581], [8.285, 9.258, 6.124], [0.566, 10.591, 5.323], [9.278, 3.157, 9.138], [5.04, 3.308, 2.857], [6.173, 6.92, 7.421], [1.684, 2.644, 7.895], [0.065, 6.391, 8.711], [6.979, 5.557, 10.139], [5.076, 8.242, 10.116], [6.8, 2.69, 10.803], [8.276, 5.427, 6.541], [2.598, 8.91, 2.796], [8.407, 8.105, 9.254], [1.618, 7.91, 10.74], [0.246, 4.372, 0.269], [9.124, 10.43, 0.671], [6.029, 9.244, 4.213], [4.927, 6.25, 2.573], [1.181, 2.481, 4.888], [8.153, 0.278, 3.121]]}}, "run_times": ["melt and quench on the learned potential PET-MAD-S 1.6 (with VASP's single points, to correct its pressure), 6 runs (99 to 102 atoms): 6,463 to 9,199 s each on 4 vCPUs (AMD EPYC).", "r²SCAN+rVV10 relaxation in VASP, 6 runs (99 to 102 atoms): 442 to 1,489 s each on 16 vCPUs (AMD EPYC, Intel Xeon).", "r²SCAN response to a field in VASP, 4 runs (99 to 102 atoms): 1,563 to 3,295 s each on 16 vCPUs (AMD EPYC, Intel Xeon).", "r²SCAN response to a field in VASP (again, by damped steps, as the Born charges had missed their sum rule) (99 atoms): 4,267 s on 16 vCPUs (AMD EPYC).", "r²SCAN+rVV10 force constants in VASP, 4 runs (99 to 102 atoms): 864 to 1,330 s each on 16 vCPUs (AMD EPYC, Intel Xeon).", "r²SCAN+rVV10 elastic constants in VASP, 6 runs (99 to 102 atoms): 1,382 to 2,035 s each on 16 vCPUs (AMD EPYC, Intel Xeon).", "HSE06 levels in VASP, 4 runs (99 to 102 atoms): 308 to 578 s each on 16 vCPUs (AMD EPYC, Intel Xeon).", "r²SCAN optical spectrum in VASP, 4 runs (99 to 102 atoms): 1,094 to 2,022 s each on 16 vCPUs (AMD EPYC)."]}